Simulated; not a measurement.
{"material": "amorphous SiO₂/largely crystalline HfO₂ with an oxide layer of 75% La and 25% Hg", "family": "dipole layers between amorphous silica and largely crystalline hafnia", "design": {"dopant": "La", "codopant": "Hg", "share": 25}, "added_cations_1e14_per_cm2": {"Hg": 1.81, "La": 5.44}, "method": "Learned potentials made this structure. NEP89 quenched the two films, and PET-MAD relaxed them, and then, with every mass set to 25 u, melted the middle of the stack at 5000 K, held it at 3200 K for 4.5 ps, cooled it to 1400 K in 9 ps and then to 100 K, and relaxed it. r²SCAN at 500 eV (PAW, Γ point, dipole correction) then relaxed it for up to 12 steps, towards 0.12 eV/Å. Atoms tagged 0 stayed where the potentials put them, and those tagged 2 moved as one body. The undoped stacks' and crystalline oxides' values were calculated beforehand in the DFT code, with the same PAW files. A threshold shift is the vacuum step of a blank, which is the same stack with a layer of HfO₂, less this stack's.", "check_against_measurements": "This method missed its check: for six elements, differences between mean shifts were 0.32 V off, where 0.25 was allowed and predicting no change gives 0.44. That supports a large change's direction, and not its size. The other quantities are unchecked. No measured shift was compared for Hg.", "limits": "There is no silicon channel, gate metal or fixed charge, and the layer was put at the interface by hand. The potentials have no explicit long-range electrostatics. PET-MAD's energies favour large dipoles more than r²SCAN's do, so it probably exaggerates differences between layers. The slab's free faces can set its gap. The melt's height is fixed by an assumed volume for each oxide, which the added thickness mostly repeats.", "note": "This is one small glass. Its step scatters from glass to glass by 0.6 to 1.2 V, depending on the layer, so only the mean of many is a prediction. A state's shares are as the DFT code divides it among the atoms, and another division would give other shares.", "zero_of_the_shifts": "The blank only adds HfO₂ to HfO₂, which should shift nothing, yet its vacuum step lies 0.26 ± 0.05 V from that of the stack with no layer, for an unknown cause. So the zero of these shifts is unsure by about that much, and those from the blank were mostly more negative than the measured ones.", "threshold_shift_of_all_cells_V": {"mean": -0.756, "standard_error": 0.068, "cells": 102, "mean_from_the_stack_with_no_layer": -0.483}, "r2SCAN": {"vacuum_step_hafnia_less_silica_eV": 0.445, "slab_gap_eV": 1.985, "highest_filled_state_shares": {"Si": 0.0, "O": 0.95, "Hf": 0.05, "La": 0.0, "Hg": 0.0}, "lowest_empty_state_shares": {"Si": 0.02, "O": 0.48, "Hf": 0.01, "La": 0.08, "Hg": 0.4}, "threshold_shift_V": -2.045, "largest_force_left_eV_per_angstrom": 2.483, "dopants": {"Hg": {"effective_coordination_number": 2.5, "oxygen_bond_angstrom": 2.081, "share_of_its_oxygens_on_Si": 0.33, "share_of_its_oxygens_on_Hf": 0.67}, "La": {"effective_coordination_number": 5.54, "oxygen_bond_angstrom": 2.461, "share_of_its_oxygens_on_Si": 0.15, "share_of_its_oxygens_on_Hf": 0.85}}, "Si_O_Si_bridges": 46, "oxygens_on_one_Si": 4, "O_O_bonds": 0}, "structure_from_the_learned_potentials": {"cell_angstrom": [10.5, 10.5, 29.0], "elements": "Si Si Si Si O Si O O O O O O O O Si O Si O O O O Si Si O Si O Si Si O Si O Si O O Si O O Si Si O Si O O O Si O Si O O O O O O O O Si O O O Si O O O O O O Si O O O Si O O O O Hf Hf Hf O O Hf O Hf O Hf O O Hf O O Hf Hf O O Hf Hf O O Hf Hf O O O O Hf O O Hf O Hf O O Hf O O O O O O O Hf O O O O Hf Hf O O O O O Hf Hf O O O O O O O O Hf Hf La O O O O O O La La O Hg O La O Hg La O La O", "tags": "1011010101001010100110011001000000101001000111001101111100101101010111101222222221111221111221211111112211122121212122121112112122111222121222221111111111111111111", "positions_angstrom": [[2.704, 8.015, 11.199], [0.029, 0.477, 6.006], [4.982, 2.362, 11.932], [1.197, 1.22, 9.646], [0.359, 4.674, 5.367], [9.016, 2.486, 10.765], [9.82, 3.483, 7.389], [8.282, 1.123, 11.309], [0.684, 6.24, 7.576], [6.674, 9.445, 11.475], [0.181, 1.954, 5.354], [3.672, 9.9, 7.658], [10.147, 7.64, 9.807], [10.15, 7.222, 5.378], [4.511, 3.9, 9.298], [7.643, 7.976, 5.456], [10.276, 6.269, 8.927], [6.54, 6.491, 7.254], [8.519, 3.264, 5.086], [4.678, 10.226, 9.949], [1.283, 8.448, 11.8], [5.299, 6.483, 8.266], [2.772, 0.63, 7.057], [6.277, 3.069, 12.511], [8.133, 10.051, 11.016], [7.267, 3.893, 7.308], [9.726, 9.904, 8.527], [1.989, 5.048, 10.703], [4.418, 3.445, 7.757], [9.18, 8.419, 5.882], [9.658, 9.838, 5.206], [4.358, 3.107, 6.187], [4.987, 6.878, 5.175], [2.139, 1.494, 8.285], [2.028, 2.521, 12.316], [1.559, 10.446, 6.214], [2.809, 8.373, 9.631], [0.732, 6.16, 5.946], [6.57, 6.749, 5.665], [5.243, 7.973, 8.873], [3.713, 6.039, 5.838], [9.44, 8.628, 7.501], [3.912, 6.239, 7.442], [4.977, 2.744, 10.323], [4.096, 9.106, 8.962], [2.761, 6.367, 11.384], [8.556, 4.02, 8.263], [9.779, 0.637, 7.45], [4.969, 0.758, 12.256], [9.876, 6.615, 12.27], [2.232, 6.563, 5.445], [10.408, 2.143, 9.932], [5.408, 5.285, 9.359], [9.25, 9.163, 11.764], [8.158, 3.17, 9.555], [10.241, 7.914, 11.461], [7.074, 5.351, 5.015], [8.817, 5.601, 8.586], [9.183, 3.47, 11.971], [9.993, 3.36, 5.777], [0.638, 5.336, 9.923], [3.601, 2.865, 12.637], [3.708, 4.437, 5.49], [0.582, 10.196, 9.414], [3.584, 1.677, 6.098], [1.542, 4.05, 11.88], [7.146, 3.866, 5.684], [3.011, 4.319, 9.724], [2.069, 1.466, 11.016], [8.379, 9.918, 9.415], [5.11, 9.884, 11.465], [5.812, 2.971, 5.453], [2.111, 2.568, 18.78], [0.84, 6.623, 23.932], [7.844, 6.623, 23.925], [4.344, 0.004, 22.454], [6.093, 2.669, 23.555], [7.843, 0.006, 22.456], [6.093, 4.139, 22.162], [9.595, 6.668, 21.969], [9.592, 2.668, 23.562], [6.103, 8.609, 19.699], [0.414, 9.211, 18.408], [9.097, 8.281, 18.897], [5.155, 5.707, 16.93], [6.094, 6.667, 21.969], [9.594, 4.14, 22.171], [4.395, 2.495, 16.704], [5.224, 7.261, 15.599], [4.346, 5.623, 20.38], [6.105, 0.065, 19.264], [7.844, 5.254, 22.452], [7.839, 3.816, 23.982], [2.094, 5.629, 17.987], [0.843, 5.256, 22.458], [0.978, 6.238, 16.212], [4.342, 10.499, 20.406], [6.823, 6.323, 17.986], [0.829, 4.057, 18.555], [2.753, 0.843, 19.529], [7.523, 1.538, 18.407], [5.464, 3.907, 17.876], [2.59, 1.42, 21.972], [2.592, 9.392, 22.171], [9.372, 1.192, 19.666], [0.728, 0.243, 20.202], [9.669, 3.092, 19.259], [0.841, 0.006, 22.458], [6.095, 1.416, 21.972], [6.036, 6.732, 19.805], [2.589, 6.67, 21.974], [0.653, 3.923, 16.567], [4.343, 5.255, 22.453], [4.483, 1.197, 18.302], [4.345, 6.621, 23.928], [8.744, 2.399, 15.966], [9.592, 9.391, 22.166], [4.344, 3.814, 23.98], [7.857, 5.724, 20.318], [6.094, 9.388, 22.165], [7.587, 0.813, 16.439], [6.282, 9.838, 17.382], [0.94, 5.304, 20.307], [0.842, 1.374, 23.933], [9.977, 0.445, 17.868], [9.663, 6.654, 19.822], [2.593, 2.668, 23.558], [8.38, 9.778, 15.552], [7.842, 9.065, 23.982], [0.84, 9.066, 23.983], [1.064, 7.81, 19.761], [2.881, 1.418, 15.998], [2.651, 6.538, 19.674], [2.592, 7.919, 23.559], [4.344, 9.063, 23.982], [0.843, 3.816, 23.985], [7.862, 0.102, 20.392], [7.843, 1.374, 23.932], [4.231, 7.107, 18.338], [4.342, 1.372, 23.927], [2.593, 4.141, 22.169], [9.592, 1.419, 21.975], [6.093, 7.917, 23.555], [9.592, 7.918, 23.555], [8.274, 7.715, 16.451], [4.038, 8.677, 11.953], [2.619, 7.403, 15.684], [1.56, 5.432, 14.427], [6.964, 5.098, 15.844], [9.641, 6.222, 15.365], [5.91, 1.716, 15.743], [4.054, 9.014, 16.704], [7.907, 3.955, 17.716], [0.312, 8.135, 16.794], [6.619, 3.945, 14.262], [9.801, 5.61, 18.143], [3.617, 6.126, 14.084], [2.366, 9.856, 18.226], [6.956, 6.407, 12.352], [10.05, 4.72, 13.598], [4.12, 4.441, 15.668], [0.671, 1.727, 15.825], [1.086, 2.165, 13.537]]}, "structure_after_r2SCAN": {"cell_angstrom": [10.5, 10.5, 29.0], "elements": "Si Si Si Si O Si O O O O O O O O Si O Si O O O O Si Si O Si O Si Si O Si O Si O O Si O O Si Si O Si O O O Si O Si O O O O O O O O Si O O O Si O O O O O O Si O O O Si O O O O Hf Hf Hf O O Hf O Hf O Hf O O Hf O O Hf Hf O O Hf Hf O O Hf Hf O O O O Hf O O Hf O Hf O O Hf O O O O O O O Hf O O O O Hf Hf O O O O O Hf Hf O O O O O O O O Hf Hf La O O O O O O La La O Hg O La O Hg La O La O", "tags": "1011010101001010100110011001000000101001000111001101111100101101010111101222222221111221111221211111112211122121212122121112112122111222121222221111111111111111111", "positions_angstrom": [[2.817, 7.979, 11.232], [0.029, 0.477, 6.006], [5.277, 2.372, 11.755], [1.255, 1.201, 9.653], [0.359, 4.674, 5.367], [9.168, 2.556, 10.874], [9.82, 3.483, 7.389], [8.438, 1.143, 11.361], [0.684, 6.24, 7.576], [6.788, 9.446, 11.53], [0.181, 1.954, 5.354], [3.672, 9.9, 7.658], [10.136, 7.577, 9.88], [10.15, 7.222, 5.378], [4.602, 3.877, 9.266], [7.643, 7.976, 5.456], [10.302, 6.229, 8.943], [6.54, 6.491, 7.254], [8.519, 3.264, 5.086], [4.807, 10.225, 9.935], [1.363, 8.324, 11.844], [5.299, 6.483, 8.266], [2.772, 0.63, 7.057], [6.532, 3.191, 12.245], [8.234, 10.077, 11.065], [7.267, 3.893, 7.308], [9.726, 9.904, 8.527], [2.106, 5.026, 10.673], [4.418, 3.445, 7.757], [9.18, 8.419, 5.882], [9.658, 9.838, 5.206], [4.358, 3.107, 6.187], [4.987, 6.878, 5.175], [2.139, 1.494, 8.285], [2.368, 2.504, 12.155], [1.559, 10.446, 6.214], [2.842, 8.453, 9.69], [0.732, 6.16, 5.946], [6.57, 6.749, 5.665], [5.239, 7.966, 8.879], [3.713, 6.039, 5.838], [9.44, 8.628, 7.501], [3.912, 6.239, 7.442], [5.182, 2.661, 10.138], [4.13, 9.136, 8.974], [2.92, 6.335, 11.295], [8.556, 4.02, 8.263], [9.779, 0.637, 7.45], [5.159, 0.809, 12.211], [9.889, 6.638, 12.419], [2.232, 6.563, 5.445], [10.535, 2.174, 10.019], [5.449, 5.288, 9.359], [9.358, 9.181, 11.828], [8.303, 3.24, 9.647], [10.315, 7.923, 11.488], [7.074, 5.351, 5.015], [8.817, 5.601, 8.586], [9.454, 3.467, 12.146], [9.993, 3.36, 5.777], [0.726, 5.35, 9.945], [3.914, 2.982, 12.39], [3.708, 4.437, 5.49], [0.581, 10.192, 9.428], [3.584, 1.677, 6.098], [1.69, 3.978, 11.824], [7.146, 3.866, 5.684], [3.104, 4.244, 9.724], [2.256, 1.395, 10.941], [8.419, 9.904, 9.465], [5.225, 9.896, 11.454], [5.812, 2.971, 5.453], [4.062, 2.378, 18.461], [2.752, 6.378, 23.698], [9.755, 6.377, 23.691], [6.255, -0.241, 22.22], [8.004, 2.423, 23.321], [9.754, -0.24, 22.222], [8.004, 3.894, 21.928], [11.506, 6.422, 21.735], [11.503, 2.423, 23.328], [8.061, 8.411, 19.389], [2.317, 9.043, 18.343], [10.994, 8.152, 18.848], [6.766, 5.472, 16.617], [8.006, 6.421, 21.735], [11.505, 3.894, 21.937], [5.795, 2.29, 16.607], [6.899, 6.97, 14.925], [6.248, 5.409, 20.11], [7.952, -0.098, 19.064], [9.755, 5.008, 22.218], [9.75, 3.571, 23.748], [3.905, 5.333, 17.734], [2.755, 5.01, 22.224], [2.538, 6.027, 16.127], [6.237, 10.271, 20.17], [8.513, 6.097, 17.639], [2.665, 3.793, 18.36], [4.631, 0.681, 19.404], [9.274, 1.391, 18.144], [7.037, 3.781, 17.569], [4.501, 1.174, 21.738], [4.503, 9.147, 21.937], [11.234, 1.05, 19.536], [2.634, 0.063, 20.014], [11.467, 2.937, 19.099], [2.752, -0.239, 22.224], [8.006, 1.171, 21.738], [7.898, 6.501, 19.552], [4.5, 6.425, 21.74], [2.237, 3.603, 16.43], [6.254, 5.009, 22.219], [6.287, 0.989, 18.081], [6.256, 6.376, 23.694], [10.215, 2.438, 15.726], [11.503, 9.145, 21.932], [6.255, 3.568, 23.746], [9.717, 5.517, 19.98], [8.005, 9.143, 21.931], [9.075, 0.813, 16.214], [8.014, 9.635, 17.095], [2.817, 5.043, 20.075], [2.754, 1.128, 23.699], [11.895, 0.292, 17.776], [11.582, 6.442, 19.651], [4.504, 2.422, 23.324], [10.354, 9.992, 15.506], [9.753, 8.819, 23.748], [2.751, 8.82, 23.749], [2.966, 7.553, 19.562], [4.435, 1.019, 15.845], [4.53, 6.265, 19.411], [4.503, 7.673, 23.325], [6.255, 8.818, 23.748], [2.754, 3.571, 23.751], [9.722, -0.079, 20.134], [9.754, 1.128, 23.697], [6.021, 6.936, 18.03], [6.253, 1.126, 23.693], [4.504, 3.895, 21.935], [11.504, 1.174, 21.741], [8.005, 7.671, 23.321], [11.503, 7.672, 23.321], [10.093, 7.909, 16.579], [4.135, 8.708, 11.958], [4.354, 6.977, 15.563], [2.708, 5.239, 14.244], [8.497, 4.792, 15.398], [11.048, 6.107, 15.452], [7.312, 1.525, 15.529], [5.682, 8.959, 16.439], [9.703, 3.951, 17.541], [2.082, 8.012, 16.662], [7.616, 3.499, 14.037], [11.717, 5.467, 17.937], [4.784, 5.663, 13.779], [4.269, 9.636, 18.124], [8.21, 6.668, 13.399], [10.868, 4.338, 13.981], [5.551, 4.203, 15.445], [2.088, 1.314, 15.704], [1.673, 2.081, 13.513]]}, "run_times": ["melt and quench of 2 cells with the learned potential PET-MAD, 64 runs (163 atoms): 2,840 to 6,545 s each on 4 vCPUs (AMD EPYC, Intel Xeon).", "r²SCAN relaxation, 112 runs (163 atoms): 130 to 1,193 s each on 16 vCPUs (AMD EPYC, Intel Xeon).", "HSE06 single point, 4 runs (163 atoms): 837 to 1,008 s each on 16 vCPUs (Intel Xeon)."]}